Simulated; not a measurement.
{"formula": "La6WO12", "space_group": "R-3", "property": "point defect", "of": {"defect": "interstitial O"}, "method": {"name": "r²SCAN supercell at one k-point, searched from several starting structures in PBEsol, corrected for its size, and set against HSE06's band edges", "program": "VASP 6.6.1, with our DFT code for the band edges and the permittivity, and pydefect 0.10.1 for the correction", "known_error": "This sort of defect wasn't checked systematically, but donors' levels deeper than 0.1 eV were 0.4 eV from measured ones on average, and anion vacancies' 0.6 eV; formation energies were 0.5 eV off for Schottky and Frenkel pairs, nearly all in halides, and a like calculation of neutral oxygen vacancies was 0.8 eV off."}, "notes": ["Charges from +4 to −2 were calculated, in a supercell of 57 atoms whose images lie 9.9 Å apart. There, at one mean-value k-point, away from Γ, VASP relaxed 28 defect structures with PBEsol, and then, with r²SCAN, the best at each charge that the defect held. A relaxation stops, often at its first step in the second functional, once it is predicted to gain under 4 meV more in the first or 8 meV in the second, and that gain is counted. One that runs out of steps may have up to 50 meV left. The size correction (after Kumagai and Oba) uses a static permittivity of 20 to 29 by axis.", "Each charge's spin was chosen at a k-point that splits degenerate levels, and in PBEsol unless another came close there, so a higher one may be the true one. Only its likeliest places were calculated, so a lower one may have been missed. Only the nearest neighbours are listed, so longer bonds may be left out. In such a compound of W, HSE06's gap may be too wide as well as too narrow, and the levels' depths err with it. The edges' error also passes into the formation energies of charged states, and of those with a shallow or localised carrier.", "The remaining notes are on the crystal's structure and ground state.", "In a wide-gap oxide of Ti, V, Nb, Ta, Mo or W, the gap in r²SCAN is typically 0 to 15% below the measured edge of absorption, by our tests."], "caution": "Some of these results are doubtful; see the notes after them.", "values": {"host_band_gap_eV": 4.57, "stable_charges": null, "transition_levels": [{"charges": "+2/0", "above_valence_band_eV": 0.96, "below_conduction_band_eV": 3.61}, {"charges": "0/-2", "above_valence_band_eV": 1.84, "below_conduction_band_eV": 2.73}], "formation_energy_with_fermi_level_at_valence_band_top_eV": {"+2": 0.09, "+1": 1.17, "0": 2.02, "-1": 4.19, "-2": 5.69}, "formation_energy_with_fermi_level_in_mid_gap_eV": 1.12, "growth_for_these_energies": {"favours_the_defect": "most", "chemical_potentials_from_elements_at_0_K_eV": {"O": -1.1}, "in_equilibrium_with": ["O₂ gas at 1000 K and 1 bar"]}, "opposite_growth": {"chemical_potentials_from_elements_at_0_K_eV": {"O": -3.78}, "in_equilibrium_with": ["elemental W", "solid La₂O₃ from the Materials Project"], "adds_to_formation_energy_eV": 2.67}}, "structure": {"cell": {"a": 10.305, "c": 9.935}, "sites": [["La", "18f", 0.0477, 0.7916, 0.6487], ["W", "3a", 0, 0, 0], ["O", "18f", 0.0372, 0.8095, 0.4045], ["O", "18f", 0.04, 0.8649, 0.8937]], "relaxed_in": "r²SCAN", "starting_structure": "a calculated one from the Alexandria database"}, "ground_state": {"method": "r²SCAN", "program": "our DFT code", "energy_above_hull_meV_per_atom": 0, "magnetic_order": "none"}, "notes_on_the_results": {"notes": ["Aligned by the mean electrostatic potential, HSE06's valence-band top lies 0.66 eV below r²SCAN's, and its conduction-band bottom 0.42 eV above r²SCAN's, whose gap is 3.49 eV with the supercell's settings. These values leave out spin–orbit coupling, which narrows the ground state's gap by 0.10 eV. Unless it is said below, a deep level stays put while those edges move, so its depth changes by that edge's shift.", "The level (+2/0) takes more than one electron at once (negative U), and there the charge +1 lies 0.12 eV higher. The level (0/−2) takes more than one electron at once (negative U), and there the charge −1 lies 0.33 eV higher.", "At a charge of −2, it has 3 La at 2.22 Å and 3 O at 2.68 Å. At a charge of 0, it has 1 O at 1.50 Å. At a charge of +2, it has 2 O at 1.49 Å.", "From its element at 0 K, whatever else that would form, it costs 1.10 eV less.", "At a charge of 0 the defect can capture an electron from the conduction-band bottom, which frees 2.40 eV. Its luminescence isn't settled, since the run at a charge of −1 with the atoms held didn't finish. This capture is at the level (0/−1), 2.17 eV above the valence-band top and 2.40 eV below the conduction-band bottom. That isn't among the levels above, since the state at a charge of −1 misses being stable by 0.33 eV where it comes nearest. In that state, with one unpaired electron and 70% of the atoms' spin on one O, it has 3 La at 2.37 Å and 6 O at 2.61 to 2.65 Å.", "A separate search, for the crystal's doping limits, found this defect lower, with a formation energy at the valence-band top of 9.80 eV at a charge of −3. So which charges are stable isn't settled, nor is any level or energy that this undercuts.", "These numbers aren't settled, and are only for information. The charges that came out stable are +2, 0 and −2.", "With the Fermi level at the valence-band top, the formation energy is 2.73 eV at a charge of +4. By these runs that charge is never stable, and in a larger cell the defect may not keep it.", "O₂ is taken as no richer than at 1000 K and 1 bar, and all else is at 0 K. With the Fermi level less than 1.72 eV below the conduction-band bottom its energy is below zero, so it would form until it had pushed the Fermi level back."]}, "run_times": {"this_property": ["Our DFT code, r²SCAN single point (19 atoms, 54 k-points): 10 s on 4 vCPUs (AMD EPYC).", "Our DFT code, HSE06 single point with band energies (19 atoms, 3×3×3 k-mesh, bands at 3 k-points): 98 s on 16 vCPUs (AMD EPYC).", "Our DFT code, r²SCAN single point with band energies (19 atoms, 81 k-points, bands at 4 k-points): 17 s on 4 vCPUs (AMD EPYC).", "Our DFT code, r²SCAN DFPT Γ-point phonons, permittivity and Born charges with their ground state (19 atoms, 54 k-points, further k-points of its own for the field's response): 55 s on 16 vCPUs (AMD EPYC).", "pydefect, finite-size charge corrections, 26 runs: 2 to 4 s each on 4 vCPUs, summing to 59 s.", "Its runs, timed or not, include those on the perfect crystal, and any on an element, but not those behind its hull of competing phases."]}}